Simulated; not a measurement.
{"reaction": "SbCl → Sb + Cl", "what": "Loss of Cl from antimony monochloride as a radical, in the gas", "about": "Each species is calculated as one uncharged molecule in vacuum, in its lowest form found, whatever its form in a real solid, liquid or vapour. Molecules are chosen to fill series, and some have never been made.", "series": ["Loss of Cl from MCl as a radical, in the gas", "Loss of X from SbX as a radical, in the gas", "Loss of Cl from SbClₙ as a radical, in the gas"], "method": {"program": "The DFT code, in Gaussian basis sets, with all electrons and scalar relativity (X2C).", "structures": "Shapes, conformers and spins were searched with the learned potential OrbMol-v2. The lowest few of each spin were then relaxed in PBE0-D3(BJ), which also gave the harmonic vibrations. That used x2c-TZVPPall on C and H, and the energies' basis on other atoms.", "energies": "Single points on those structures, each with a search for lower electronic states, in x2c-TZVPPall (quadruple zeta from K on) with added diffuse functions, and with no counterpoise correction. Open shells are unrestricted, and so is a singlet where that lowers it. Each species has the spin that is lowest in ωB97M-V, which is the main method. ωB97M(2) is a double hybrid.", "CCSD(T)": "On restricted Hartree–Fock orbitals, in x2c-TZVPPall, plus MP2's change on going to x2c-QZVPPall with added diffuse functions. Hf to Hg instead have cc-pwCVTZ-PP and cc-pwCVQZ-PP, with core potentials. The valence is correlated, with any shells just under it, and the rest is frozen. It isn't extrapolated to a complete basis.", "thermal_terms": "An ideal gas at 1 bar, of rigid rotors with PBE0-D3(BJ)'s unscaled harmonic vibrations. The entropy of modes under about 100 cm⁻¹ is damped by Grimme's formula. Only one conformer counts, so entropies and free energies of floppy molecules are rough. All the methods share these terms, and the spin–orbit shift.", "charges_and_bond_orders": "Intrinsic charges and spin populations come from the DFT code's own form of intrinsic atomic orbitals, and bond orders are Wiberg–Mayer indices in similar orbitals.", "spin_orbit_coupling": "Its shift is that of self-consistent two-component PBE0, in a triple-zeta basis with spin–orbit core potentials on heavy atoms. A light degenerate radical has its first-order lowering instead, and a free F, Cl or Br atom has its hydride's shift plus that lowering (an atom's from the DFT code's built-in PBE atom)."}, "check_against_measurements": "On 36 measured main-group bond enthalpies (nearly all to H, halogens or alkyls, and none of them to Ga or In), ωB97M-V is off by a mean of 10 kJ/mol (3.1%), and passes the marks that were set beforehand. Its changes between like molecules are 18% off, and 40 of the 40 clear ones have the right sign. The other methods' mean errors are PBE0-D3(BJ) 4.7% on 39, r²SCAN-D4 5.4% on 39, ωB97M(2) 3.3%, CCSD(T) 3.3% on 38. Cases that the two ωB97M functionals were probably fitted to don't count for those.", "check_of_the_search": "Of 139 random reactions that were searched again, with 2.5 times the effort and other random starts, 0 of 263 species and 2 of 32 saddles came out over 4 kJ/mol lower. The largest fall in a barrier was 41 kJ/mol (13%). The reaction enthalpies moved by a mean of 0.1 kJ/mol (0.04%). That leaves out 1 whose repeat hadn't ended.", "products_less_reactants": {"enthalpy_at_298_K_kJ_per_mol": {"ωB97M-V": 308.2, "PBE0-D3(BJ)": 310.6, "r²SCAN-D4": 314.3, "ωB97M(2)": 300.1, "CCSD(T)": 287.5}, "agreement": "The 5 values agree on its sign. They span 27 kJ/mol, or 9% of ωB97M-V's.", "its_parts_kJ_per_mol": {"ωB97M-V electronic energy": 312.6, "spin–orbit shift": -4.3, "PBE0-D3(BJ) zero-point energy": -2.2, "heating to 298 K": 2.1}, "PBE0-D3(BJ)_entropy_at_298_K_J_per_mol_K": 95, "ωB97M-V_Gibbs_energy_at_1_bar_kJ_per_mol": {"298 K": 280, "500 K": 261, "700 K": 242}, "D3(BJ)_dispersion's_part_of_PBE0's_value_kJ_per_mol": 3.6}, "the_broken_bond_in_PBE0-D3(BJ)": {"ligand": "Cl", "distances_Å": {"Sb–Cl": 2.338}, "bond_order": 1.02, "relaxed_force_constant_N_per_m": 224, "ligand's_intrinsic_charge_e": -0.34, "ligand's_Bader_charge_e": -0.55, "electronic_energy_to_part_the_unrelaxed_fragments_kJ_per_mol": 314, "their_relaxation_afterwards_kJ_per_mol": {"the rest": 0, "the ligand": 0}}, "ceilings_on_the_rate": {"method": "A rough ceiling, as no path was searched: the equilibrium constant, times the rate at which the two products would rejoin if every collision of hard spheres 5 Å across did so, and at most kT/h. A barrier to rejoining, a change of spin or the need to line up makes the real rate lower, perhaps by powers of ten. It's the forward rate alone, in the high-pressure limit, so a small molecule at a reactor's pressure can be far slower, and a surface far faster. The rates aren't checked against measurements, and an error of 10 kJ/mol changes one 8-fold at 300 °C. The methods share their entropies, whose error can be tenfold too, and isn't in the spread.", "200 °C": {"log10_of_the_rate_per_s": {"ωB97M-V": -19.2, "PBE0-D3(BJ)": -19.5, "r²SCAN-D4": -19.9, "ωB97M(2)": -18.3, "CCSD(T)": -16.9}, "spread_across_methods_in_powers_of_ten": 3.0, "in_ωB97M-V": {"set_by": "the products' parting", "ΔH_kJ_per_mol": 308, "log10_of_the_prefactor_of_exp(−ΔH/RT)_per_s": 14.8}}, "300 °C": {"log10_of_the_rate_per_s": {"ωB97M-V": -13.3, "PBE0-D3(BJ)": -13.5, "r²SCAN-D4": -13.9, "ωB97M(2)": -12.6, "CCSD(T)": -11.4}, "spread_across_methods_in_powers_of_ten": 2.4, "in_ωB97M-V": {"set_by": "the products' parting", "ΔH_kJ_per_mol": 309, "log10_of_the_prefactor_of_exp(−ΔH/RT)_per_s": 14.8}}, "400 °C": {"log10_of_the_rate_per_s": {"ωB97M-V": -9.2, "PBE0-D3(BJ)": -9.4, "r²SCAN-D4": -9.6, "ωB97M(2)": -8.5, "CCSD(T)": -7.6}, "spread_across_methods_in_powers_of_ten": 2.1, "in_ωB97M-V": {"set_by": "the products' parting", "ΔH_kJ_per_mol": 309, "log10_of_the_prefactor_of_exp(−ΔH/RT)_per_s": 14.8}}}, "species": [{"species": "SbCl", "name": "antimony monochloride", "formula": "ClSb", "spin": "triplet", "⟨S²⟩_in_ωB97M-V": 2.005, "spins_tried": ["singlet", "triplet"], "starts_relaxed": {"by the learned potential": 18, "by DFT, until clearly higher": 2}, "in_PBE0-D3(BJ)": {"bonds_to_the_centre": [{"ligand": "Cl", "count": 1, "distances_Å": {"Sb–Cl": 2.338}, "bond_order": 1.02, "relaxed_force_constant_N_per_m": 224, "ligand's_intrinsic_charge_e": -0.34}], "centre's_charge_e": {"intrinsic": 0.34, "Bader": 0.55}, "centre's_intrinsic_spin_population": 1.9, "dipole_moment_D": 2.01, "highest_filled_level_eV": -6.41, "orbital_gap_eV": 3.42, "zero_point_energy_kJ_per_mol": 2.2, "entropy_at_298_K_J_per_mol_K": 251, "strongest_harmonic_infrared_bands_[cm⁻¹,km/mol]": [[372, 48]], "atoms_Å": "Sb 0.000 0.000 0.000; Cl 1.480 -0.531 -1.730"}}, {"species": "Sb", "name": "antimony atom", "formula": "Sb", "spin": "quartet", "⟨S²⟩_in_ωB97M-V": 3.751, "spins_tried": ["doublet", "quartet"], "electronic_energies_of_other_low_spins_over_this_one_kJ_per_mol": {"broken-symmetry doublet (a mixture of spins, with ⟨S²⟩ = 1.76 in ωB97M-V)": {"ωB97M-V": 51.6, "PBE0-D3(BJ)": 58.2, "r²SCAN-D4": 51.8, "ωB97M(2)": 62.8}}, "in_PBE0-D3(BJ)": {"centre's_intrinsic_spin_population": 3.0, "dipole_moment_D": 0.0, "highest_filled_level_eV": -6.52, "orbital_gap_eV": 3.9, "zero_point_energy_kJ_per_mol": 0.0, "entropy_at_298_K_J_per_mol_K": 180, "atoms_Å": "Sb 0.000 0.000 0.000"}}, {"species": "Cl", "name": "chlorine atom", "formula": "Cl", "smiles": "[Cl]", "spin": "doublet", "⟨S²⟩_in_ωB97M-V": 0.752}], "run_times": ["search over shapes, conformers and spins, with the learned potential OrbMol-v2 (2 atoms): 14 s on 4 vCPUs (AMD EPYC).", "PBE0-D3(BJ) relaxations and vibrations, in the DFT code, 3 runs (1 to 2 atoms): 5 to 49 s each on 4 vCPUs (AMD EPYC, Intel Xeon).", "single points in four functionals, with PBE0's charges and bond orders, in the DFT code, 4 runs (1 to 2 atoms): 7 to 34 s each on 4 vCPUs (AMD EPYC, Intel Xeon).", "PBE0 single points without and with spin–orbit coupling, in the DFT code, 3 runs (1 to 2 atoms): 3 to 11 s each on 4 vCPUs (AMD EPYC).", "CCSD(T) in a triple-zeta basis, and MP2 in a quadruple-zeta one, in the DFT code, 3 runs (1 to 2 atoms): 4 to 15 s each on 4 vCPUs (AMD EPYC).", "PBE0-D3(BJ) single points of the two unrelaxed fragments, in the DFT code (1 atoms): 6 s on 4 vCPUs (AMD EPYC)."]}